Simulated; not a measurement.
{"formula": "FrKSe5", "space_group": "Cm", "property": "refractive index and optical absorption", "method": {"name": "r²SCAN+rVV10 by independent particles, moved to HSE06's gap, without excitons, local fields, phonons or spin–orbit coupling", "program": "dft", "known_error": "In our tests on 54 crystals with direct gaps over 1.2 eV, it missed the refractive index measured below the gap by 3% on average, while Abbe numbers were about a quarter too high, and absorption near the edge was often only half the measured."}, "notes": ["Local fields, which are strong in a molecule or a molecular ion, would lower the index most along its bonds, and can halve the birefringence.", "The onsets share the error of HSE06's gap. In our tests on 150 semiconductors to which it gave 1 to 4 eV, HSE06 missed the measured gap by 0.3 eV on average, and was up to about 1 eV too narrow in ionic ones.", "Coordinates of k are in the reciprocal axes of the conventional cell.", "The remaining notes are on the crystal's structure and ground state.", "Nearly all the compounds of Fr from which the hull is built are copies of like elements' compounds, so a missing competing phase is likelier than usual.", "The gap in r²SCAN+rVV10 is typically 20 to 30% too narrow, by our tests."], "caution": "Some of these results are doubtful; see the notes after them.", "structure": {"cell": {"a": 11.973, "b": 8.981, "c": 4.842, "beta": 120.01}, "sites": [["Fr", "2a", 0, 0, 0], ["K", "2a", 0.3679, 0, 0.7637], ["Se", "2a", 0.6621, 0, 0.4497], ["Se", "4b", 0.11, 0.2925, 0.6724], ["Se", "4b", 0.2969, 0.25, 0.1735]], "relaxed_in": "r²SCAN+rVV10", "starting_structure": "a guess, made by putting other elements into another crystal's structure, with its cell estimated from like compounds, by learned potentials and a fit to DFT's volumes"}, "values": {"refractive_index_at_long_wavelengths": 2.51, "electronic_permittivity": 6.28, "refractive_index_at_589_nm": 3.17, "refractive_index_at_589_nm_by_polarisation": {"at 22° from c": 2.72, "along b": 3.26, "at 52° from a": 3.48}, "birefringence_at_long_wavelengths": 0.378, "birefringence_at_589_nm": 0.761, "abbe_number": null, "onset_of_direct_absorption_at_1_per_μm_eV": 1.98, "onset_above_band_gap_eV": 0.23, "onset_of_direct_absorption_at_10_per_μm_eV": 2.21, "direct_absorption_at_589_nm_per_μm": 4.8, "efficiency_of_an_ideal_solar_cell_0.5_μm_thick_by_direct_absorption_percent": 20.0}, "ground_state": {"method": "r²SCAN+rVV10", "program": "dft", "energy_above_hull_meV_per_atom": 30, "magnetic_order": "none"}, "notes_on_the_results": {"notes": ["Every transition is moved up by 0.64 eV, which makes the least direct gap 1.96 eV, as in HSE06. The band gap in HSE06 is 1.75 eV, and without phonons nothing is absorbed between the two.", "The transition across r²SCAN+rVV10's least direct gap, at the zone-boundary point k = (1, 0, −0.5), is weak: its Kane energy 2|p|²/m is 0.50 eV, as a mean over polarisations. The first transition at that point whose mean Kane energy is 1 eV or more lies 0.82 eV higher.", "Some polarisation reaches 1 per μm at 1.96 eV, and at 2.11 eV all of them do, a spread of 0.15 eV. The first polarisation lies nearly perpendicular to the bc plane and the last at 8° from c, 85° apart.", "Up to 9 eV, the mean ε₂, smoothed by 0.1 eV, has peaks of 5.8 at 3.7 eV, 5.3 at 5.2 eV and 6.4 at 7.3 eV.", "Light of 589 nm lies above the direct gap, so the index there is the real part of a complex one, which we haven't tested and which can change fast with the wavelength. The mean index doesn't rise from 656 nm to 486, where it is 2.93 and 2.75, so it has no Abbe number.", "Sunlight (AM1.5G) offers 21.1 mA/cm² above the band gap of 1.75 eV, of which a film 500 nm thick on a mirror, with no reflection at its front, absorbs 15.0 by direct transitions. With only the radiative loss of a perfect absorber with that gap, a film's efficiency would be 20.0%.", "Spin–orbit coupling, which is left out, narrows the least direct gap by 0.05 eV, and may move the onsets by as much.", "The remaining notes are on the crystal's structure and ground state.", "The crystal's relaxation moved far from the starting structure."]}, "run_times": {"this_property": ["HSE06 single point with band energies (7 atoms, 75 k-points, bands at 5 k-points): 32 s on 16 vCPUs (Intel Xeon).", "r²SCAN+rVV10 single point with independent-particle optics, 2 runs (7 atoms, 80 k-points): 53 s (1 k-point for the optics, 12 empty bands) and 21 min (40 empty bands, k·p interpolation between the k-points) on 4 vCPUs (Intel Xeon).", "Together these used 96 vCPU-minutes."]}}